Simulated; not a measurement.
{"formula": "Mg3Rh", "space_group": "P6_3cm", "property": "dilute substitutional solute", "of": {"solute": "W"}, "method": {"name": "r²SCAN supercell, relaxed in a fixed cell and corrected for its strain", "program": "dft", "known_error": "In pure non-magnetic metals, plain r²SCAN missed 22 measured heats of solution by 0.13 eV on average and up to 0.5, 32 changes of volume by 0.6 Å³ and up to 3.8, with transition metals' the worst, and 18 bindings with a vacancy by 0.07 eV and up to 0.2, and all three heats at saturation were 0.3 to 0.7 eV too high; no compound was checked."}, "notes": ["One atom of W took the place of one of Mg or Rh in a supercell of 72 atoms that repeats every 11.4 Å, and the atoms were relaxed in the fixed cell. Each of five unlike sites was calculated.", "An element's sites are numbered in the order in which the structure lists them."], "values": {"heat_of_solution_from_its_element_eV": null, "heat_of_solution_at_saturation_eV": null, "change_of_volume_Å3_per_solute_atom": null}, "structure": {"cell": {"a": 7.902, "c": 8.185}, "sites": [["Mg", "2a", 0, 0, 0], ["Mg", "4b", "1/3", "2/3", 0.1147], ["Mg", "6c", 0.2845, 0, 0.2392], ["Mg", "6c", 0.3743, 0, 0.8978], ["Rh", "6c", 0.3277, 0, 0.5694]], "relaxed_in": "r²SCAN", "starting_structure": "a measured one from the Crystallography Open Database"}, "ground_state": {"method": "r²SCAN", "program": "dft", "energy_above_hull_meV_per_atom": 6, "magnetic_order": "none"}, "notes_on_the_results": {"notes": ["With the W on Mg2, a check fails. Of the 45 atoms over 5.2 Å away, it moves 3 by more than the 0.5 Å that is allowed. The largest such move is Mg's 0.75 Å, so the supercell may be too small for it, or the crystal unstable. So the numbers below are only as calculated, and none counts as a value.", "Its heat of solution on Mg2 is 1.60 eV, counted from bcc W (space group Im-3m). That is for the growth of the host that favours the solute most, with a chemical potential, counted from the element at 0 K, of −0.09 eV for Mg, in equilibrium with solid Mg₂Rh from the Materials Project and solid Mg₄₄Rh₇ from the Materials Project. The heat would be 1.64 eV on Mg1, 2.02 eV on Mg3, 2.03 eV on Mg4 and 3.49 eV on Rh, in the growth that favours each. None of the compounds of W that were calculated would form first in that growth, so the heat at saturation is the same. The higher the heat at saturation, the less dissolves.", "With the W on Mg2, relaxing moves the nearest atoms: 3 Rh by 0.23 Å inwards; 6 Mg by between 0.14 Å inwards and 0.09 Å outwards. The W ends 0.10 Å off the site, and as nearest neighbours has 3 Rh at 2.47 Å and 9 Mg at 2.98 to 3.09 Å. By the cell's stress and the host's bulk modulus, each atom of W would shrink the crystal by 1.7 Å³, or 9% of a mean atom's volume. The W has next to no moment.", "On Mg1 the W would change the volume by −1.6 Å³, has next to no moment, and has 3 Rh at 2.47 Å and 9 Mg at 2.97 to 3.09 Å. On Mg3 it would change the volume by −2.3 Å³, has next to no moment, and has 3 Rh at 2.52 Å and 8 Mg at 2.82 to 3.14 Å. On Mg4 it would change the volume by −1.5 Å³, has next to no moment, and has 4 Rh at 2.51 to 2.67 Å and 7 Mg at 2.79 to 3.08 Å. On Rh it would change the volume by +8.0 Å³, has a moment of 1.08 μB, and has 11 Mg at 2.75 to 3.24 Å.", "No site between the atoms was calculated. Each cell was relaxed again after the W had been pushed 0.3 Å off its place, so that no symmetry could hold it. That gained no more than 0.02 eV. A lower form may still have been missed. Zero-point motion and the entropy of vibrations are left out."]}, "run_times": {"this_property": ["Choice of a supercell: 2 s on 16 vCPUs (AMD EPYC).", "r²SCAN single point, 14 runs: from 18 s (24 atoms, 375 k-points) to 17 min (72 atoms, 5×5×5 k-mesh, spin-polarised) on 16 vCPUs, summing to 44 min.", "r²SCAN relaxation in a fixed cell, 16 runs (72 atoms, 3×3×3 k-mesh): from 25 s (4 steps) to 6.9 min (6 steps) on 16 vCPUs, summing to 44 min.", "Together these used 24 vCPU-hours.", "Its runs, timed or not, include those on the perfect crystal, but not any shared ones behind its elements' energies and its competing phases."]}}